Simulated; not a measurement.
{"formula": "BaSrMnWO6", "space_group": "F-43m", "property": "piezoelectric response", "method": {"name": "r²SCAN+U (U = 1.7 eV on Mn and 3 eV on W), from the Berry phases and stresses of strained cells, the Born charges and the vibrations at Γ, at 0 K", "program": "dft", "known_error": "In our tests of r²SCAN on three crystals like wurtzite, d₃₃ was 2 to 20% from the measured one, and a soft crystal's coefficients, or those whose electrons' and atoms' parts largely cancel, can be much further off; none of those tests was on a magnet."}, "notes": ["The values leave out spin–orbit coupling.", "The remaining notes are on the crystal's structure and ground state.", "In our tests on oxides of divalent Mn or Ni, the gap in r²SCAN with a U was mostly too narrow, by up to 1.8 eV.", "r²SCAN+U can choose the wrong magnetic order, or give one to a crystal that really has none."], "structure": {"cell": {"a": 8.142}, "sites": [["Ba", "4a", 0, 0, 0], ["Sr", "4b", 0.5, 0.5, 0.5], ["Mn", "4c", 0.25, 0.25, 0.25], ["W", "4d", 0.75, 0.75, 0.75], ["O", "24g", 0.5141, 0.25, 0.25]], "relaxed_in": "r²SCAN+U (U = 1.7 eV on Mn and 3 eV on W)", "starting_structure": "a calculated one from the Materials Project"}, "values": {"largest_longitudinal_e_C_per_m2": null, "largest_longitudinal_d_pC_per_N": null, "largest_shear_d_pC_per_N": null, "size_of_hydrostatic_d_pC_per_N": null, "largest_longitudinal_g_mV_m_per_N": null, "largest_thickness_coupling_k2_percent": null, "largest_shear_thickness_coupling_k2_percent": null, "largest_clamped_film_e31f_C_per_m2": null, "largest_harvesting_figure_GPa": null, "e_C_per_m2": null, "d_pC_per_N": null}, "ground_state": {"method": "r²SCAN+U", "program": "dft", "energy_above_hull_meV_per_atom": 19, "magnetic_order": "antiferromagnetic"}, "notes_on_the_results": {"notes": ["No reliable coefficients were found. A vibration at Γ is imaginary, at 113i cm⁻¹, so in r²SCAN+U the crystal would distort, unless zero-point motion or heat holds it. The response to a strain is given only at a minimum. That vibration's kinetic energy is 100% O. Moving the atoms along the vibration at 113i cm⁻¹ would lower the space group to I-4, R3 or Cm, or further, depending on how its components are combined."]}, "run_times": {"this_property": ["r²SCAN+U finite-difference Γ-point phonons with their ground state (20 atoms, 64 k-points, spin-polarised): 5.8 min on 16 vCPUs (AMD EPYC).", "r²SCAN+U single point with Berry-phase polarisation, 17 runs (20 atoms, 5×5×5 k-mesh, spin-polarised): 15 to 34 s each on 16 vCPUs (AMD EPYC), summing to 7.3 min.", "HSE06 single point (20 atoms, 25 k-points, spin-polarised): 45 s on 16 vCPUs (AMD EPYC).", "HSE06 DFPT permittivity and Born charges with their ground state (20 atoms, 25 k-points, further k-points of its own for the field's response, spin-polarised): 4.4 min on 32 vCPUs (AMD EPYC).", "Together these used 6.0 vCPU-hours."]}}